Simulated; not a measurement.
{"formula": "H3O2", "space_group": "C2/c", "property": "refractive index and optical absorption", "method": {"name": "r²SCAN+rVV10 by independent particles, moved to HSE06's gap, without excitons, local fields, phonons or spin–orbit coupling", "program": "dft", "known_error": "In our tests on three crystals of molecules or rare-gas atoms the refractive index was 6 to 9% too high, partly because their relaxed cells are denser than the measured ones."}, "notes": ["The onsets rest on HSE06's gap, which is too narrow in such crystals, and leave out excitons, which lower a real edge and so take back much of that error, or reverse it. In our two tests, that gap lay 0.3 and 0.4 eV above the measured edge of absorption.", "Coordinates of k are in the reciprocal axes of the conventional cell.", "The remaining notes are on the crystal's structure and ground state.", "In a crystal of molecules, the gap in r²SCAN+rVV10 was typically 35 to 45% narrower than by G₀W₀ in our tests."], "values": {"refractive_index_at_long_wavelengths": 1.45, "electronic_permittivity": 2.11, "refractive_index_at_589_nm": 1.46, "refractive_index_at_589_nm_by_polarisation": {"along b": 1.43, "nearly perpendicular to the bc plane": 1.44, "at 6° from c": 1.51}, "birefringence_at_long_wavelengths": 0.084, "birefringence_at_589_nm": 0.086, "abbe_number": 91, "onset_of_direct_absorption_at_1_per_μm_eV": 6.73, "onset_above_band_gap_eV": 0.43, "onset_of_direct_absorption_at_10_per_μm_eV": 9.36, "direct_absorption_at_589_nm_per_μm": 0, "efficiency_of_an_ideal_solar_cell_0.5_μm_thick_by_direct_absorption_percent": 0.0}, "structure": {"cell": {"a": 8.556, "b": 9.246, "c": 4.324, "beta": 116.48}, "sites": [["H", "8f", 0.1069, 0.1365, 0.0758], ["H", "8f", 0.114, 0.3349, 0.6106], ["H", "8f", 0.185, 0.4735, 0.486], ["O", "8f", 0.0105, 0.1738, 0.5923], ["O", "8f", 0.1948, 0.4175, 0.6891]], "relaxed_in": "r²SCAN+rVV10", "starting_structure": "a calculated one from the Materials Cloud three-dimensional crystals database, as copied in the data set Massive Atomic Diversity"}, "ground_state": {"method": "r²SCAN+rVV10", "program": "dft", "energy_above_hull_meV_per_atom": 103, "magnetic_order": "none"}, "notes_on_the_results": {"notes": ["Every transition is moved up by 1.78 eV, which makes the least direct gap 6.54 eV, as in HSE06. The band gap in HSE06 is 6.29 eV, and without phonons nothing is absorbed between the two.", "The transition across r²SCAN+rVV10's least direct gap, at a point near k = (0.59, 0, −0.48), is forbidden or nearly so: its Kane energy 2|p|²/m is under 0.01 eV. No transition at that point up to 3.0 eV higher has a mean Kane energy of 1 eV.", "Some polarisation reaches 1 per μm at 6.68 eV, and at 8.47 eV all of them do, a spread of 1.79 eV. The first polarisation lies along b and the last at 44° from c, 90° apart. In between, the strongest absorption falls back to 1.1 per μm, at 7.46 eV.", "Up to 14 eV, the mean ε₂, smoothed by 0.1 eV, has peaks of 0.29 at 7.7 eV, 1.6 at 11.2 eV and 2.7 at 13.4 eV."]}, "run_times": {"this_property": ["HSE06 single point with band energies (20 atoms, 36 k-points, bands at 7 k-points): 14 s on 16 vCPUs (Intel Xeon).", "r²SCAN+rVV10 single point with independent-particle optics (20 atoms, 120 k-points, 60-point k-mesh for the optics, 73 bands, k·p interpolation between the k-points): 33 s on 4 vCPUs (Intel Xeon).", "r²SCAN+rVV10 single point with independent-particle optics (20 atoms, 120 k-points, 1 k-point for the optics, 31 empty bands): 21 s on 4 vCPUs (Intel Xeon).", "Together these used 7.3 vCPU-minutes."]}}